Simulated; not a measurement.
{"material": "amorphous Al₅₁Si₄₉ oxynitride with 43% N", "nominal_atomic_percent": {"Al": 20.93, "N": 25.35, "O": 33.6, "Si": 20.11}, "how_its_cells_were_made": "The learned potential PET-MAD-S 1.6 cooled 6 melts of about 100 atoms (starting temperature 3900 to 4300 K) at 86 to 95 K/ps, with its pressure corrected to DFT's, to 45% of their starting temperature, and then to 300 K in a few ps. VASP, in r²SCAN+rVV10 without spin, then relaxed each glass's atoms and volume at 0 K. Springs kept the hot anions from pairing. So fast a quench leaves more disorder than a real glass has, and the composition may really crystallise or unmix.", "cell": "Number 4 of 6. One cell's values scatter about the glass's.", "atoms_in_the_cell": {"Al": 21, "N": 25, "O": 34, "Si": 20}, "structure": {"method": "A learned potential's quench, last relaxed in r²SCAN+rVV10 by our DFT code.", "cubic_cell_side_angstrom": 10.414, "positions_angstrom": {"Al": [[7.67, 7.92, 4.27], [7.77, 4.27, 0.16], [2.97, 6.86, 10.35], [5.86, 6.0, 9.53], [7.25, 8.8, 1.23], [8.49, 1.78, 0.89], [0.74, 0.17, 7.69], [7.12, 6.3, 6.61], [5.91, 1.06, 0.36], [2.29, 1.59, 4.26], [4.14, 5.17, 7.63], [0.3, 0.41, 2.72], [5.0, 9.04, 9.74], [5.74, 5.14, 4.75], [2.38, 2.56, 8.68], [4.37, 2.74, 6.57], [4.07, 9.2, 2.05], [4.46, 4.65, 1.61], [9.59, 2.43, 8.9], [9.85, 7.0, 6.53], [7.62, 0.57, 3.25]], "N": [[8.51, 1.91, 5.42], [0.94, 7.78, 5.87], [5.65, 0.23, 9.15], [4.78, 9.41, 3.81], [9.04, 1.62, 2.64], [4.34, 4.49, 5.81], [3.27, 8.69, 10.23], [3.39, 3.26, 1.11], [10.07, 10.05, 6.35], [2.34, 9.61, 7.78], [1.59, 4.28, 9.43], [6.05, 2.09, 6.87], [7.51, 7.54, 2.48], [7.31, 4.46, 5.82], [1.46, 7.09, 9.31], [6.12, 5.28, 0.92], [9.62, 4.15, 3.9], [6.1, 7.17, 5.22], [7.89, 9.71, 4.53], [5.0, 10.05, 6.26], [2.81, 5.74, 1.4], [8.69, 6.61, 5.18], [8.47, 8.59, 10.23], [2.23, 10.35, 5.23], [2.52, 6.05, 4.31]], "O": [[4.04, 1.72, 4.83], [0.74, 3.95, 1.63], [7.25, 0.2, 1.43], [3.18, 1.52, 7.21], [3.67, 7.78, 6.02], [2.71, 8.13, 2.49], [2.35, 1.42, 10.07], [6.87, 2.57, 0.49], [4.12, 5.95, 9.38], [8.37, 3.06, 7.89], [7.8, 5.86, 9.57], [0.43, 9.54, 9.18], [10.32, 5.62, 7.53], [7.6, 10.38, 7.2], [4.6, 4.71, 3.37], [4.39, 0.67, 1.33], [5.5, 8.73, 1.03], [3.83, 3.53, 8.16], [0.5, 1.62, 4.22], [9.2, 3.24, 10.41], [8.7, 5.18, 1.58], [6.19, 1.38, 3.74], [6.22, 7.75, 9.19], [2.1, 1.05, 2.39], [5.9, 5.64, 7.76], [2.29, 3.36, 4.19], [0.67, 1.9, 8.13], [10.3, 10.03, 1.24], [2.44, 5.83, 7.15], [0.47, 6.37, 2.59], [8.3, 7.41, 7.57], [9.05, 0.86, 9.8], [7.12, 5.14, 3.49], [0.27, 9.39, 3.71]], "Si": [[8.55, 0.15, 5.85], [2.04, 4.27, 0.68], [0.8, 9.38, 5.22], [6.1, 0.51, 7.52], [3.29, 4.54, 4.45], [7.89, 7.48, 9.15], [7.53, 2.87, 6.53], [10.16, 4.92, 2.43], [2.33, 6.89, 5.8], [1.96, 8.72, 9.12], [2.1, 6.67, 2.74], [1.23, 5.66, 8.45], [4.94, 8.45, 5.25], [3.01, 1.6, 1.11], [8.4, 5.05, 4.65], [9.52, 2.42, 4.1], [7.26, 5.98, 2.07], [5.11, 0.52, 4.54], [9.65, 9.79, 10.26], [3.2, 10.39, 6.61]]}}, "density": {"method": "The volume that VASP's r²SCAN+rVV10 gave after the learned potential's quench.", "known_error": "It was 4% from the measured density (root mean square) in 45 oxide glasses and dense films.", "g_per_cm3": 2.97}, "thermal_conductivity": {"method": "Calculated by the harmonic theory of Allen and Feldman, in r²SCAN+rVV10 without spin, by our plane-wave PAW DFT code. That relaxed the cell's atoms again at its volume, to 0.003 eV/Å, and found its force constants by perturbation theory, at 500 eV and Γ. They were interpolated to 4×4×4 wavevectors, with the long-ranged forces of the Born charges. A mode's diffusivity sums its couplings to the others by the heat flux, and we gave that sum's delta function a Gaussian's standard deviation of 1.6 meV, which is four spacings of the lower half of the modes. The modes have Bose–Einstein statistics, and the structure is frozen at every temperature. Anharmonicity, the long free paths of sound waves, any electrons' heat and a film's interfaces are left out.", "known_error": "It usually reads low, and it failed its check on films. For about 55 bulk oxide glasses at room temperature, it gave a median 0.8 of the measured value, and 0.65 to 1.1 for eight in ten. About a quarter of those were measured as diffusivities, which we multiplied by our own heat capacities. For 19 oxide and nitride films the median was 0.8 too, but that range was 0.5 to 1.6, and it predicted the changes between one laboratory's films no better than assuming none. In–Zn and In–Ga–Zn oxides read 0.45 to 0.75, and no oxide of Hf or Zr could be checked. Other temperatures are nearly unchecked, and the cold values can be much lower still, as Si₃N₄'s was at 100 K.", "cautions": ["Some of these results are doubtful; see the notes after them."], "at_300_k_w_per_m_k": 1.32, "along_x_y_and_z_at_300_k_w_per_m_k": [1.32, 1.26, 1.36], "by_temperature_w_per_m_k": {"100 K": 0.503, "150 K": 0.795, "200 K": 1.02, "250 K": 1.19, "300 K": 1.32, "400 K": 1.48, "500 K": 1.58, "600 K": 1.64}, "notes_on_the_results": {"cautions": ["In this cell, halving or doubling the Gaussian changes the value at 100 K by 17%."]}}, "dielectric_response": {"method": "Perturbation theory in r²SCAN+rVV10 by our DFT code, on a shifted 2×2×2 mesh, with the ions' part from the harmonic modes at Γ. One soft mode can dominate that part in a cell.", "known_error": "These weren't themselves checked against measurements. In 356 oxide cells both constants were a median 2% above those of a method in VASP, whose static constant erred by about 25% against measured oxides. That one was 1.6 to 1.8 times too high for five of nine films with much La or Zr, and only 0.4 to 0.6 of the four highest measured constants, those of Nb₂O₅, SrTa₂O₆, LaLuO₃ and a bismuth borate.", "electronic_dielectric_constant": 3.22, "static_dielectric_constant": 7.54, "mean_born_charges_e": {"Al": 2.77, "N": -2.25, "O": -1.92, "Si": 3.16}}, "run_times": ["r²SCAN+rVV10 relaxation, perturbation theory with a field and Allen–Feldman sums in our DFT code (100 atoms): 286 s on 16 vCPUs (AMD EPYC)."]}